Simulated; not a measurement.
{"step": "CH2NH* → CHNH* + H*", "face": "IrSi(011)", "about": "Part of a network of reactions for the thermal atomic layer deposition of IrSi on itself. The slab was cut from the crystal at rev-vdW-DF2's lattice (a = 5.556, b = 3.295, c = 6.265 Å), and is 7.4 Å thick, with its lowest 50% of atoms held and Si outermost. In rev-vdW-DF2 it had the lowest surface energy, by only 1 to 3%, of 38 endings of 9 low-index faces that aren't polar, each in its smallest cell, at chemical potentials midway between those of the film's equilibria with its two neighbouring solids. In rev-vdW-DF2's tests of this slab with Cl, CO and an adatom, a finer k-mesh than the energies' moved an energy of adsorption by up to 0.03 eV (1.6%), and more held layers by 0.07 eV (4.1%), where the percentages are of those energies' mean size.", "method": "Plane-wave PAW DFT in our DFT code. rev-vdW-DF2 made the structures and vibrations, from starts that learned potentials proposed, and r²SCAN+rVV10, optB88-vdW and RPBE are single points on those structures. optB88-vdW is close kin to rev-vdW-DF2, so their agreement shows little, and RPBE has no dispersion, so it binds large fragments too weakly. A star marks what is adsorbed. Each fragment is alone in its cell on a clean face, where a film that grows is crowded and rough. Energies are electronic, with no zero-point energy unless they say so. The slab is Ir48Si48, with its lowest 48 atoms held, in a cell of 1.57 nm² by 22.5 Å, with a dipole correction. Its k-mesh is 2×2 shifted for structures and 2×2 shifted for energies, which are extrapolated from a Gaussian smearing of 0.2 eV. Each energy had a search for lower electronic states. rev-vdW-DF2's also tested for a magnet, and the other methods have spin only where it found one. Wavenumbers are with the slab held still, so by the reduced mass the stretch of a bond to one of its atoms is too low, by up to about half where that atom is much the lighter. Reactants and products are each at their lowest found, and apart, from runs that aren't among those timed here. Free molecules and solids were relaxed in rev-vdW-DF2 too, in cells and meshes of their own, and each method has one cutoff for them and the slab. Atoms count as bonded within 1.22 times the sum of their covalent radii plus 0.1 Å, and hollows of different stacking aren't told apart.", "search": "The learned potential PET-MAD began 18 scans and 40 guesses with the bonds half made, and refined the lowest, which it also tried at 24 other places. Another learned potential climbed from 32 copies of the lowest tops. DFT tried 4 of the lowest paths, and a lower one may exist. Moves between sites and conformers are taken to be faster than the step. One calculator jumped between all these structures, which is the likely cause of any warning on its trajectory's energy.", "known_errors": ["Against 15 barriers of small molecules on Ru, Rh, Ir and NiAl, derived from measurements (three are those of functionals that match molecular beams, one of them RPBE), the mean absolute error was 0.41 eV (46% of the mean size) in rev-vdW-DF2, 0.50 (55%) in r²SCAN+rVV10, 0.35 (39%) in optB88-vdW and 0.16 (18%) in RPBE. On average rev-vdW-DF2 put the 7 from the gas 0.56 eV (77%) too low, the 5 splittings on the surface 0.29 eV (31%) too low and the 3 recombinations 0.28 eV (22%) too high. In rev-vdW-DF2, 29 differences between them of over 0.2 eV (0.87 on average) were 58% off, and 86% had the right sign. So rev-vdW-DF2 missed our pass mark (0.2 eV and 25%, with differences under 50% off and 85% right in sign). RPBE met it. Trends between faces are barely tested. No measured case had a halogen, a precursor or a large ligand, or was on Mo or a silicide.", "A random 162 steps were searched again on PET-MAD alone, about three times as hard and from another seed. In rev-vdW-DF2 its top was over 0.1 eV lower (about 14% of a typical barrier) in 24, and that much higher in 11. Only 10 of the lower ones were converged saddles that lead to the products, and those were at most 0.5 eV lower.", "As a test of the program alone, VASP made r²SCAN+rVV10 single points on the same structures for 1099 steps of smaller fragments without spin. Its barriers differed from our DFT code's by a mean 0.004 eV (0.6% of their mean size), and by at most 0.03."], "outcome": "The top is a saddle that was converged on DFT's forces, with a negative curvature along its mode. DFT relaxations from its two sides gave the structures before and after it. Those could stop at 0.05 eV/Å, so either may be a shelf and no true minimum.", "top_above_the_reactants_eV": {"rev-vdW-DF2": 0.42, "r²SCAN+rVV10": 0.43, "optB88-vdW": 0.48, "RPBE": 0.46, "range": "0.06 eV, 13% of their mean size (0.06 eV without RPBE)"}, "top_above_the_free_molecule_eV": {"rev-vdW-DF2": -1.28, "r²SCAN+rVV10": -1.54, "optB88-vdW": -1.15, "RPBE": -0.5, "range": "1.04 eV, 93% of their mean size (0.39 eV without RPBE)", "signs": "agree"}, "reaction_energy_eV": {"rev-vdW-DF2": -0.22, "r²SCAN+rVV10": -0.35, "optB88-vdW": -0.12, "RPBE": -0.18, "range": "0.23 eV, 106% of their mean size (0.23 eV without RPBE)", "signs": "agree"}, "rates": {"about": "By transition-state theory, at kT/h over the highest in free energy of the top and the two sides, with no tunnelling, diffusion or count of equivalent paths. Where two fragments meet, a constant is per site, and is to be multiplied by both coverages. The adsorbate's atoms vibrate harmonically on a rigid slab, with imaginary modes and those under 50 cm⁻¹ raised to that, which understates the entropy of what is loosely bound.", "°C": [200, 300, 400], "forward": {"rev-vdW-DF2_zero_point_change_to_the_top_eV": -0.16, "rev-vdW-DF2_prefactor_over_the_top_at_300_°C_per_s": "1.0e+13", "log10_rate_constant_per_s": {"rev-vdW-DF2": [10.2, 10.7, 11.1], "r²SCAN+rVV10": [10.0, 10.6, 11.0], "optB88-vdW": [9.5, 10.2, 10.6], "RPBE": [9.7, 10.3, 10.8], "range": [0.7, 0.5, 0.5], "range_without_RPBE": [0.7, 0.5, 0.5]}}, "backward": {"rev-vdW-DF2_zero_point_change_to_the_top_eV": -0.04, "rev-vdW-DF2_prefactor_over_the_top_at_300_°C_per_s": "5.4e+12", "log10_rate_constant_per_s": {"rev-vdW-DF2": [6.4, 7.5, 8.3], "r²SCAN+rVV10": [4.8, 6.2, 7.2], "optB88-vdW": [6.7, 7.8, 8.5], "RPBE": [6.3, 7.4, 8.3], "range": [1.9, 1.6, 1.3], "range_without_RPBE": [1.9, 1.6, 1.3]}}, "from_the_gas": {"about": "Of an ideal gas that is trapped at every collision, and then either leaves or takes this step, on 15 sites a nm².", "collisions_per_site_and_s_at_10_Pa": [15000.0, 14000.0, 13000.0], "log10_chance_per_collision": {"rev-vdW-DF2": [0.0, 0.0, 0.0], "r²SCAN+rVV10": [0.0, 0.0, 0.0], "optB88-vdW": [0.0, 0.0, 0.0], "RPBE": [0.0, -0.3, -0.7], "range": [0.0, 0.3, 0.7], "range_without_RPBE": [0.0, 0.0, 0.0]}}}, "in_rev-vdW-DF2": {"apart": {"CH2NH*": "C to 1 Si; N to 1 Ir and 1 Si", "CHNH*": "C to 1 Ir; N to 1 Si", "H*": "H to 1 Ir"}, "along_the_path": {"before": {"eV_against_the_top_on_the_structures_mesh": -0.4, "parting_C1–H2_Å": 1.11, "bonded": "C to 1 Ir; N to 1 Si"}, "top": {"eV_against_the_top_on_the_structures_mesh": 0.0, "parting_C1–H2_Å": 1.58, "bonded": "C to 1 Ir; H to 1 Ir; N to 1 Si"}, "after": {"eV_against_the_top_on_the_structures_mesh": -0.12, "parting_C1–H2_Å": 2.25, "bonded": "C to 1 Ir; H to 1 Ir; N to 1 Si"}}, "at_the_top": {"bonds_to_the_slab_Å": {"C1–Ir(s)": [2.06], "H2–Ir(s)": [1.7], "N4–Si(s)": [1.79]}, "own_bonds_Å": {"C1–H3": 1.1, "C1–N4": 1.35, "N4–H5": 1.02}, "bader_charge_e": -0.69, "bader_charges_e": {"C1": 0.36, "H2": -0.09, "H3": 0.07, "N4": -1.43, "H5": 0.39}, "work_function_eV": {"clean": 4.95, "with_it": 4.53}, "d_band_centre_of_the_bonded_atoms_when_clean_eV": -2.1, "largest_move_of_a_slab_atom_Å": 0.24, "wavenumbers_cm-1": "611i 194 296 357 518 527 631 663 971 1116 1245 1295 1648 3018 3416", "structure_Å": "C1 0.00 0.00 1.24; H2 0.98 -1.23 1.06; H3 0.68 0.43 1.98; N4 -1.18 -0.51 1.66; H5 -1.32 -0.87 2.61; Ir(s) -0.10 0.62 -0.72; Ir(s) 1.91 -1.31 -0.36; Si(s) -2.12 -0.59 0.13"}}, "notes": ["No barrier was sought between the gas and its adsorbed state."], "run_times": ["a search for a fragment's poses with the learned potential PET-MAD (101 atoms): 178 s on 16 vCPUs (Intel Xeon).", "a search for a step's saddles with the learned potential PET-MAD (101 atoms): 1,033 s on 16 vCPUs (AMD EPYC).", "rev-vdW-DF2 search for a saddle and its ends in our DFT code, with the learned potential PET-MAD choosing the steps, 2 runs (101 atoms): 517 to 715 s each on 16 vCPUs (AMD EPYC).", "rev-vdW-DF2 relaxation of a slab in our DFT code (96 atoms): 55 s on 16 vCPUs (AMD EPYC).", "rev-vdW-DF2 single point on a slab in our DFT code, with a search for lower electronic states, 3 runs (96 to 101 atoms): 24 to 1,818 s each on 16 vCPUs (AMD EPYC, Intel Xeon).", "r²SCAN+rVV10 single point on a slab in our DFT code, with a search for lower electronic states, 2 runs (96 to 101 atoms): 126 to 133 s each on 16 vCPUs (AMD EPYC).", "optB88-vdW single point on a slab in our DFT code, with a search for lower electronic states, 2 runs (96 to 101 atoms): 24 to 107 s each on 16 vCPUs (AMD EPYC, Intel Xeon).", "RPBE single point on a slab in our DFT code, with a search for lower electronic states, 2 runs (96 to 101 atoms): 22 to 50 s each on 16 vCPUs (AMD EPYC, Intel Xeon).", "searches for saddles and their ends with a learned potential, and not DFT (101 atoms): 7 s on one shared H100.", "rev-vdW-DF2 force constants of an adsorbate by finite differences in our DFT code (101 atoms): 1,764 s on 16 vCPUs (Intel Xeon)."]}